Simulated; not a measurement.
{"formula": "IrPt8", "space_group": "I4/mmm", "property": "magnetic ground state among collinear orders", "method": {"name": "r²SCAN", "program": "dft", "known_error": "On metals with no moment on V to Ni or in an f shell in our tests, it told rightly whether a magnet has a net moment or is an antiferromagnet in 4 of 7, gave moments to 7 of 18 that have no magnetic order, and made weak magnets' moments several times too large. Its competing phases and elements may have used any of our builds. Put on one zero, their energies agreed within 0.13 meV per atom in nine of ten, but about one magnetic run in fifty ended in another state."}, "notes": ["The moments are spins alone, and a site's is that within a sphere whose radius is about 0.4 of its atom's shortest bond.", "A label such as Pt1 counts that element's sites, in the structure's order.", "The values leave out spin–orbit coupling."], "caution": "Some of these results are doubtful; see the notes after them.", "structure": {"cell": {"a": 8.338, "c": 3.928}, "sites": [["Ir", "2a", 0, 0, 0], ["Pt", "8h", 0.335, 0.335, 0], ["Pt", "8i", 0.3315, 0, 0]], "relaxed_in": "r²SCAN", "starting_structure": "a calculated one from the Alexandria database"}, "values": {"magnetic_order": "ferromagnetic", "kind_of_order_is_decided_in_this_method": false, "net_moment_μB_per_formula_unit": 1.29, "magnetisation_T": 0.11, "site_moments_μB": {"Ir": 0.25, "Pt1": 0.13, "Pt2": 0.14}, "spin_polarisation_at_fermi_level_percent": -2, "list_of_orders": [{"order": "parallel spins", "energy_meV_per_magnetic_atom": 0}, {"order": "no moments", "energy_meV_per_magnetic_atom": 0.5}]}, "ground_state": {"method": "r²SCAN", "program": "dft", "energy_above_hull_meV_per_atom": 41}, "notes_on_the_results": {"notes": ["By their coarse meshes of k-points, the list's energies can be several meV off.", "The polarisation is averaged over about 0.1 eV, and is negative since it favours the minority spin.", "The magnetic order is undecided, since the lowest states are too close to rank with confidence. One of them has no moments, and the values are for another. DFT often gives a metal weak moments that the real one lacks, so this one's may not be real.", "This is the lowest state found from five collinear starts. The list's distances and energies, per magnetic atom, are from rougher runs with fewer k-points, on the structure relaxed from parallel spins. With the full k-points, and relaxed only where that promised a gain, the best other state lies 0.5 meV per magnetic atom higher. The atoms that count as magnetic here are all of the Ir and half of the Pt.", "Its states at the Fermi level have no value with spin–orbit coupling, since the ground state and the further runs with it and without it don't all have the same net moment, which may or may not be the coupling's doing."]}}